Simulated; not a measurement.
{"formula": "RbTmP4O12", "space_group": "P2_1/c", "property": "point defect", "of": {"defect": "interstitial H"}, "method": {"name": "HSE06 supercell at one k-point, with the atoms held where r²SCAN left them after a search in PBEsol, and corrected for its size", "program": "VASP 6.6.1, with our DFT code for the band gap and the permittivities, and pydefect 0.10.1 for the correction", "known_error": "Hydrogen's levels were 0.09 eV from measured ones on average in eight semiconductors, though in wide gaps it came out deep where a shallow state is also seen."}, "notes": ["Charges from +1 to −1 were calculated, in a supercell of 72 atoms whose images lie 8.8 Å apart. There, at one mean-value k-point, away from Γ, VASP relaxed eleven defect structures with PBEsol, and then, with r²SCAN, the best at each charge that the defect held. A relaxation stops, often at its first step in the second functional, once it is predicted to gain under 4 meV more in the first or 8 meV in the second, and that gain is counted. One that runs out of steps may have up to 50 meV left. The size correction (after Kumagai and Oba) uses a static permittivity of 6.1 to 7.3 by axis.", "Only its likeliest places were calculated, so a lower one may have been missed. Only the nearest neighbours are listed, so longer bonds may be left out.", "The remaining notes are on the crystal's structure and ground state.", "Tm is calculated as trivalent, with its 4f electrons held in the core, so their moment and levels are left out. Its PAW file is pslibrary's, regenerated with an added f projector that was set by agreement with VASP.", "Tm's empty 4f level may really lie below the conduction band, and narrow the gap.", "The gap in r²SCAN is usually too narrow, unless a real 4f level lies inside it."], "caution": "Some of these results are doubtful; see the notes after them.", "values": {"host_band_gap_eV": 7.58, "stable_charges": [1, -1], "transition_levels": [{"charges": "+1/-1", "above_valence_band_eV": 4.47, "below_conduction_band_eV": 3.11}]}, "structure": {"cell": {"a": 10.199, "b": 8.793, "c": 12.685, "beta": 124.13}, "sites": [["Rb", "4e", 0.2331, 0.0629, 0.0428], ["Tm", "4e", 0.3158, 0.7278, 0.8176], ["P", "4e", 0.0248, 0.0241, 0.2802], ["P", "4e", 0.1985, 0.6128, 0.0247], ["P", "4e", 0.3272, 0.1708, 0.3685], ["P", "4e", 0.3906, 0.0919, 0.7424], ["O", "4e", 0.0364, 0.5508, 0.9011], ["O", "4e", 0.0737, 0.5868, 0.7191], ["O", "4e", 0.1349, 0.5933, 0.3016], ["O", "4e", 0.1555, 0.1571, 0.3455], ["O", "4e", 0.1634, 0.7146, 0.0997], ["O", "4e", 0.269, 0.0469, 0.5967], ["O", "4e", 0.2807, 0.2102, 0.756], ["O", "4e", 0.2973, 0.6727, 0.9818], ["O", "4e", 0.3719, 0.0256, 0.3367], ["O", "4e", 0.4249, 0.5427, 0.325], ["O", "4e", 0.4317, 0.2437, 0.4949], ["O", "4e", 0.4745, 0.6773, 0.7429]], "relaxed_in": "r²SCAN", "starting_structure": "a calculated one from the Materials Project"}, "ground_state": {"method": "r²SCAN", "program": "our DFT code", "energy_above_hull_meV_per_atom": 0, "magnetic_order_without_4f_moments": "none"}, "notes_on_the_results": {"notes": ["VASP then ran HSE06 on four of the defect's structures and on the perfect cell, with the atoms held. Those are the states that were stable in r²SCAN or might become so, and the hybrid hasn't tested any other charge. The valence-band top is the perfect cell's highest level, moved by r²SCAN's step from its k-point to the true top, and the gap of 7.6 eV is HSE06's by our DFT code. The 4f electrons of Tm are held in the core, so any band edge, level or trapping that they would bring is left out.", "As the Fermi level rises through the gap, the defect's charge goes from +1 to −1. (+1/−1) lies 4.47 eV above the valence-band top and 3.11 eV below the conduction-band bottom. It takes more than one electron at once (negative U), and there the charge 0 lies 1.67 eV higher.", "Counting from the valence-band top, the study from r²SCAN's energies, in the same gap, has (+1/−1) at 4.35 eV.", "At a charge of +1, it has 1 O at 1.07 Å. At a charge of −1, it has 1 P at 1.41 Å, and one P atom has moved 0.9 Å towards it.", "HSE06 often makes so wide a gap too narrow, by a few tenths of an eV or, in the widest, by over 2 eV, so levels may lie further from one edge or both than is given, and one just inside the true gap may be missed."]}, "run_times": {"this_property": ["Our DFT code, r²SCAN single point (72 atoms, 18 k-points): 15 s on 16 vCPUs (AMD EPYC).", "Our DFT code, HSE06 single point with band energies (72 atoms, 8 k-points, bands at 1 k-point): 6.5 min on 32 vCPUs (Intel Xeon).", "Our DFT code, r²SCAN single point with band energies (72 atoms, 24 k-points, bands at 4 k-points): 28 s on 16 vCPUs (Intel Xeon).", "Our DFT code, r²SCAN DFPT Γ-point phonons, permittivity and Born charges with their ground state (72 atoms, 18 k-points): 2.2 h on 16 vCPUs (AMD EPYC).", "pydefect, finite-size charge corrections, 20 runs: 2 to 6 s each on 4 vCPUs, summing to 67 s.", "Its runs, timed or not, include those on the perfect crystal, and the semilocal search for the defect's structures."]}}